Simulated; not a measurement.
{"material": "amorphous P₀.₇Ti₀.₃O₂.₃₅ on Ge₇Sn", "family": "amorphous insulators on silicon, germanium and other cubic channels", "design": {"channel": "Ge7Sn", "host": "P", "guest": "Ti", "share": 0.3, "nitrogen": 0}, "what": "one cell of amorphous P₀.₇Ti₀.₃O₂.₃₅", "formula": "Ti10O75P22", "method": "Quenched from the melt with the learned potential PET-MAD, which also gave the vibrations, and relaxed with its cell in r²SCAN (our DFT code). The gap with vibrations is from one snapshot, so its difference from the gap at rest is noisy. A gap is at Γ. It passes over one filled level for every 20 anions, and up to as many empty ones that are spread over fewer than ten atoms. The optical permittivity is from r²SCAN in VASP.", "check_against_measurements": {"summary": "This method failed its check, against internal photoemission from one group on 12 channels and photoemission from seven groups on silicon. Between channels, a change in the insulator's conduction edge over the channel's valence edge was 0.68 eV off (root mean square), where 0.5 was allowed and predicting no change gives 0.70. A change of insulator was 0.69 eV off for electrons, against 0.64, and 0.87 for holes, against 0.92. Without silica, both were about twice as far off as predicting no change. Against internal photoemission, the conduction edges of insulators other than silica lay 0.5 eV too low on silicon, on average, and 0.5 eV too high on germanium. Barriers for holes were 0.7 eV too high on average, and Al₂O₃'s and HfO₂'s on silicon 0.9 to 2.3 eV too high. Nine of the alloy channels weren't compared, SiGe among them. The channel's gap, which the barrier for electrons subtracts, is unchecked, as are the density, the permittivity and the bonds.", "properties": {}}, "caveats": ["By our own rule, a cell is partly crystallised if its cations' strongest Bragg peak is over half a perfect crystal's. Glassy ones have 0.15 to 0.4 of it, and some lie between.", "The hybrid's gaps of these glasses can miss those of real films by about 2 eV either way. Silica's is 9.9 eV against a measured 8.9 (Afanas'ev and Stesmans, 2000)."], "quench_ps": 14.7, "partly_crystallised": false, "density_g_cm3": 2.321, "optical_permittivity_zz": 2.741, "gap_ev": {"r2scan": 3.239, "hse06": 4.514, "dielectric_dependent_pbe0": 6.467, "dielectric_dependent_pbe0_with_vibrations": 6.427}, "cations": {"P": {"anions_around": 4.0, "median_bond_angstrom": 1.539}, "Ti": {"anions_around": 5.5, "median_bond_angstrom": 1.944}}, "largest_force_left_ev_angstrom": 0.054, "structure_from_learned_potential": {"lattice_angstrom": [[11.96, 0.0, 0.0], [0.0, 11.96, 0.0], [0.0, 0.0, 11.96]], "sites_fractional": [["Ti", 0.8756, 0.1986, 0.7259], ["Ti", 0.5564, 0.2051, 0.3242], ["P", 0.6263, 0.1637, 0.8496], ["O", 0.5797, 0.8306, 0.8016], ["O", 0.9343, 0.2658, 0.8828], ["O", 0.9985, 0.4571, 0.5029], ["O", 0.6263, 0.9851, 0.4789], ["P", 0.5655, 0.9484, 0.371], ["O", 0.7796, 0.0046, 0.3182], ["O", 0.5299, 0.2387, 0.8271], ["O", 0.1466, 0.0399, 0.8946], ["O", 0.3207, 0.5127, 0.36], ["O", 0.8223, 0.8251, 0.9055], ["O", 0.2056, 0.3716, 0.1957], ["O", 0.8014, 0.1412, 0.6072], ["O", 0.0504, 0.2929, 0.0626], ["O", 0.3095, 0.312, 0.4157], ["O", 0.7465, 0.5339, 0.0956], ["O", 0.0676, 0.8778, 0.4786], ["P", 0.7947, 0.4103, 0.1061], ["O", 0.8609, 0.6135, 0.5053], ["P", 0.467, 0.5663, 0.0843], ["O", 0.8929, 0.829, 0.3753], ["O", 0.298, 0.9004, 0.8032], ["O", 0.3172, 0.0565, 0.0872], ["O", 0.6577, 0.9234, 0.9807], ["P", 0.9406, 0.8878, 0.482], ["Ti", 0.3843, 0.2575, 0.9206], ["O", 0.8091, 0.8789, 0.1116], ["P", 0.388, 0.2595, 0.5008], ["P", 0.7489, 0.8372, 0.0099], ["O", 0.1627, 0.0101, 0.6874], ["O", 0.2739, 0.0311, 0.295], ["O", 0.5013, 0.3465, 0.3065], ["O", 0.4472, 0.896, 0.4037], ["O", 0.4583, 0.1671, 0.4506], ["P", 0.3634, 0.5968, 0.4408], ["O", 0.4223, 0.6949, 0.3711], ["O", 0.4622, 0.9484, 0.9436], ["Ti", 0.8992, 0.6808, 0.6469], ["P", 0.2333, 0.8965, 0.696], ["O", 0.9067, 0.01, 0.4834], ["O", 0.7871, 0.6785, 0.7552], ["O", 0.5159, 0.5243, 0.9813], ["P", 0.1725, 0.2855, 0.1091], ["P", 0.6116, 0.2515, 0.066], ["O", 0.6057, 0.039, 0.8152], ["P", 0.871, 0.703, 0.8548], ["O", 0.5399, 0.4812, 0.6962], ["O", 0.0684, 0.4337, 0.9036], ["P", 0.9918, 0.3535, 0.9533], ["O", 0.0523, 0.6609, 0.5339], ["O", 0.9986, 0.5876, 0.3347], ["O", 0.1182, 0.4114, 0.6645], ["O", 0.6453, 0.1546, 0.982], ["Ti", 0.3042, 0.9871, 0.947], ["P", 0.6922, 0.6413, 0.1409], ["O", 0.6867, 0.1969, 0.4045], ["O", 0.2937, 0.8851, 0.5841], ["O", 0.465, 0.5536, 0.511], ["O", 0.7361, 0.2015, 0.803], ["O", 0.3205, 0.2263, 0.6041], ["O", 0.3509, 0.1214, 0.8805], ["Ti", 0.7572, 0.08, 0.4686], ["O", 0.6847, 0.7242, 0.0354], ["Ti", 0.2455, 0.3306, 0.7005], ["P", 0.4576, 0.4595, 0.6106], ["O", 0.8778, 0.6283, 0.95], ["O", 0.3829, 0.8264, 0.214], ["O", 0.2767, 0.6474, 0.5167], ["O", 0.4049, 0.6828, 0.0639], ["O", 0.6289, 0.8509, 0.3166], ["P", 0.1133, 0.0893, 0.7824], ["O", 0.3312, 0.4501, 0.6312], ["P", 0.2878, 0.1094, 0.2026], ["P", 0.9772, 0.5839, 0.4539], ["O", 0.158, 0.2059, 0.759], ["P", 0.5658, 0.9242, 0.877], ["O", 0.6977, 0.3466, 0.0368], ["P", 0.3061, 0.7573, 0.1165], ["O", 0.7543, 0.6963, 0.232], ["O", 0.9309, 0.3221, 0.6499], ["O", 0.4, 0.4898, 0.1588], ["O", 0.8921, 0.8272, 0.5842], ["Ti", 0.3544, 0.3771, 0.2719], ["O", 0.4819, 0.3464, 0.5413], ["O", 0.9439, 0.5275, 0.6925], ["Ti", 0.7833, 0.8673, 0.274], ["O", 0.2513, 0.8165, 0.3832], ["O", 0.4948, 0.2878, 0.0394], ["O", 0.3686, 0.2102, 0.2221], ["O", 0.2804, 0.845, 0.0298], ["O", 0.9863, 0.0893, 0.7571], ["O", 0.5423, 0.0429, 0.2914], ["O", 0.2196, 0.6924, 0.1714], ["P", 0.9972, 0.4311, 0.6325], ["O", 0.1685, 0.1692, 0.1706], ["O", 0.5691, 0.6141, 0.1695], ["P", 0.3676, 0.8126, 0.3415], ["O", 0.2568, 0.2822, 0.0147], ["O", 0.8915, 0.4154, 0.0217], ["O", 0.3279, 0.3526, 0.8208], ["O", 0.8125, 0.3697, 0.2185], ["O", 0.632, 0.2068, 0.1798], ["O", 0.9734, 0.7348, 0.7849], ["Ti", 0.1772, 0.7745, 0.5259], ["O", 0.151, 0.7974, 0.6828]]}, "structure_after_r2scan": {"lattice_angstrom": [[11.675, -0.344, -0.535], [-0.344, 11.858, -0.132], [-0.535, -0.132, 12.234]], "sites_fractional": [["Ti", 0.8663, 0.2117, 0.7324], ["Ti", 0.5629, 0.2139, 0.311], ["P", 0.6148, 0.1515, 0.8458], ["O", 0.5591, 0.8121, 0.8101], ["O", 0.9069, 0.2675, 0.8891], ["O", 0.9701, 0.4592, 0.5234], ["O", 0.6361, 0.9995, 0.4684], ["P", 0.566, 0.9583, 0.3613], ["O", 0.7942, 0.0193, 0.321], ["O", 0.5232, 0.2317, 0.8223], ["O", 0.1421, 0.0379, 0.8868], ["O", 0.3275, 0.5109, 0.3558], ["O", 0.8293, 0.8459, 0.9203], ["O", 0.2143, 0.365, 0.1823], ["O", 0.8067, 0.1704, 0.5973], ["O", 0.0469, 0.289, 0.0528], ["O", 0.3179, 0.3071, 0.401], ["O", 0.7646, 0.5423, 0.0974], ["O", 0.0606, 0.8794, 0.4785], ["P", 0.8139, 0.42, 0.0995], ["O", 0.8679, 0.6304, 0.5622], ["P", 0.4603, 0.5648, 0.078], ["O", 0.8606, 0.8297, 0.4081], ["O", 0.2619, 0.872, 0.8087], ["O", 0.3161, 0.0439, 0.0848], ["O", 0.6535, 0.9216, 0.9824], ["P", 0.9356, 0.8934, 0.5045], ["Ti", 0.3809, 0.2473, 0.9136], ["O", 0.8113, 0.8951, 0.1237], ["P", 0.4024, 0.2608, 0.488], ["P", 0.7544, 0.8476, 0.0171], ["O", 0.1174, 0.9725, 0.69], ["O", 0.2737, 0.0306, 0.2853], ["O", 0.5155, 0.3572, 0.3029], ["O", 0.4466, 0.9064, 0.398], ["O", 0.4761, 0.1756, 0.4395], ["P", 0.3647, 0.5996, 0.4416], ["O", 0.4203, 0.7028, 0.3779], ["O", 0.4471, 0.9206, 0.9491], ["Ti", 0.9485, 0.7025, 0.6899], ["P", 0.1972, 0.8676, 0.6979], ["O", 0.9098, 0.0169, 0.508], ["O", 0.8419, 0.676, 0.7936], ["O", 0.4883, 0.5205, 0.9728], ["P", 0.1758, 0.2767, 0.0943], ["P", 0.6208, 0.2521, 0.059], ["O", 0.5724, 0.0252, 0.8226], ["P", 0.913, 0.7382, 0.895], ["O", 0.5563, 0.4907, 0.6992], ["O", 0.0708, 0.4242, 0.8956], ["P", 0.9869, 0.3564, 0.9506], ["O", 0.0458, 0.6511, 0.4672], ["O", 0.8664, 0.5533, 0.3628], ["O", 0.1212, 0.3861, 0.6494], ["O", 0.6517, 0.1561, 0.9759], ["Ti", 0.2925, 0.97, 0.9469], ["P", 0.7047, 0.6465, 0.1347], ["O", 0.6998, 0.2114, 0.3914], ["O", 0.2676, 0.8677, 0.5991], ["O", 0.4691, 0.566, 0.5197], ["O", 0.7206, 0.171, 0.7867], ["O", 0.3376, 0.2197, 0.5846], ["O", 0.3544, 0.1029, 0.886], ["Ti", 0.7704, 0.0982, 0.4616], ["O", 0.6971, 0.7242, 0.0295], ["Ti", 0.256, 0.3127, 0.6789], ["P", 0.4689, 0.4652, 0.6099], ["O", 0.9297, 0.6814, 0.9991], ["O", 0.3716, 0.8215, 0.2151], ["O", 0.2731, 0.6435, 0.5064], ["O", 0.398, 0.6811, 0.0667], ["O", 0.6229, 0.8597, 0.3085], ["P", 0.1043, 0.0765, 0.7723], ["O", 0.3405, 0.4424, 0.6241], ["P", 0.2909, 0.1034, 0.193], ["P", 0.929, 0.5767, 0.4689], ["O", 0.1732, 0.1759, 0.7304], ["P", 0.5488, 0.9076, 0.8832], ["O", 0.7056, 0.3534, 0.0315], ["P", 0.2938, 0.7436, 0.1136], ["O", 0.7637, 0.7098, 0.2297], ["O", 0.9191, 0.3565, 0.6909], ["O", 0.4034, 0.4891, 0.1571], ["O", 0.9121, 0.8398, 0.6136], ["Ti", 0.3636, 0.3805, 0.2681], ["O", 0.4954, 0.3584, 0.5352], ["O", 0.0171, 0.5561, 0.7072], ["Ti", 0.7813, 0.8779, 0.2819], ["O", 0.2436, 0.8152, 0.3759], ["O", 0.4994, 0.2836, 0.0304], ["O", 0.3784, 0.2082, 0.2139], ["O", 0.2591, 0.8297, 0.0301], ["O", 0.9761, 0.1012, 0.7563], ["O", 0.5397, 0.048, 0.28], ["O", 0.2114, 0.6693, 0.1635], ["P", 0.0073, 0.4418, 0.6487], ["O", 0.1697, 0.1597, 0.1516], ["O", 0.5792, 0.6121, 0.154], ["P", 0.3612, 0.8138, 0.339], ["O", 0.2528, 0.2735, 0.0016], ["O", 0.9036, 0.4351, 0.0134], ["O", 0.3279, 0.3397, 0.8086], ["O", 0.8489, 0.3722, 0.2034], ["O", 0.6425, 0.213, 0.1727], ["O", 0.0106, 0.79, 0.8345], ["Ti", 0.1617, 0.7622, 0.5007], ["O", 0.1165, 0.7597, 0.6633]]}, "run_times": ["r²SCAN and HSE06 on the channel's crystal in our DFT code (8 atoms): 55 s on 16 vCPUs (Intel Xeon).", "melt, quench and vibrations of the glass with PET-MAD, 6 runs (107 atoms): 1,302 to 2,799 s each on 4 vCPUs (AMD EPYC, Intel Xeon).", "r²SCAN relaxation of the glass in our DFT code, 6 runs (107 atoms): 359 to 962 s each on 16 vCPUs (AMD EPYC).", "levels of the glass in our DFT code, once with HSE06 and twice with dielectric-dependent PBE0, 6 runs (107 atoms): 219 to 554 s each on 16 vCPUs (AMD EPYC, Intel Xeon).", "melt and quench of the insulator on the channel with PET-MAD, 10 runs (238 atoms): 815 to 1,969 s each on 16 vCPUs (AMD EPYC, Intel Xeon).", "r²SCAN relaxation of the stack in our DFT code, 10 runs (238 atoms): 345 to 778 s each on 16 vCPUs (AMD EPYC, Intel Xeon)."]}